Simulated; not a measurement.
{"formula": "ScZr2AgN", "space_group": "P4/mmm", "property": "Bader charges", "method": {"name": "r²SCAN, with Bader's analysis of the density", "program": "our DFT code", "known_error": "In our tests on over 100 crystals, our DFT code's and VASP's mean charges of an element differed by 0.01 e in the median, and by about 0.3 e at most, in perchlorates, where our DFT code's match a calculation with all the electrons."}, "notes": ["A Bader charge is not an oxidation state: in a salt it's usually smaller, and in an alloy it also counts how the atoms share the space.", "Our own script averages the atoms' charges, and gives any maximum of the density on a bond between two like atoms of a non-metal or metalloid to those atoms.", "Electrons between the atoms, as in an electride, count as an atom's unless the density has a maximum there."], "structure": {"cell": {"a": 4.464, "c": 4.407}, "sites": [["Sc", "1a", 0, 0, 0], ["Zr", "2e", 0, 0.5, 0.5], ["Ag", "1c", 0.5, 0.5, 0], ["N", "1b", 0, 0, 0.5]], "relaxed_in": "r²SCAN", "starting_structure": "a calculated one from the Alexandria database"}, "values": {"mean_charges_e": {"Sc": 1.5, "Zr": 1.39, "Ag": -2.17, "N": -2.1}, "mean_basin_volumes_Å3": {"Sc": 11.4, "Zr": 16.1, "Ag": 31.1, "N": 13.0}}, "ground_state": {"method": "r²SCAN", "program": "our DFT code", "energy_above_hull_meV_per_atom": 49, "magnetic_order": "none"}, "run_times": {"this_property": ["Our DFT code, r²SCAN single point with Bader charges (5 atoms, 972 k-points): 12 s on 4 vCPUs (AMD EPYC)."]}}